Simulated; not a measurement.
{"formula": "LaYS2F2", "space_group": "P4mm", "property": "dielectric response", "method": {"name": "r²SCAN perturbation theory, at 0 K", "program": "dft", "known_error": "In our tests against measurements, in r²SCAN, electronic permittivities of main-group and closed-shell compounds were typically 4% too high (65 crystals), and static ones under 20 were 4% off (85, mostly measured at room temperature)."}, "notes": ["The indices and the reflectance, at normal incidence, hold well below the gap and above the vibrations, and the polarisability is by Clausius and Mossotti's relation. A single permittivity is a mean over directions, and the single index and the reflectance follow from the mean electronic permittivity. The principal indices are listed lowest first, and the birefringence is their spread.", "Tensors have x along a and y in the plane of a and b, and a Born tensor is that of the atom at its site's listed position, with a row for each direction of the field. An element's sites are numbered in the structure's order.", "The listed frequencies are harmonic, at Γ and transverse, with each degenerate set given once. Stability away from Γ wasn't calculated.", "The static permittivity is for a cell that keeps its shape, so it leaves out any part from a piezoelectric strain.", "The remaining notes are on the crystal's structure and ground state.", "The gap in r²SCAN is typically 20 to 30% too narrow, by our tests."], "caution": "Some of these results are doubtful; see the notes after them.", "structure": {"cell": {"a": 3.919, "c": 6.918}, "sites": [["La", "1a", 0, 0, 0], ["Y", "1b", 0.5, 0.5, 0.4581], ["S", "1a", 0, 0, 0.5713], ["S", "1b", 0.5, 0.5, 0.8659], ["F", "2c", 0.5, 0, 0.2359]], "relaxed_in": "r²SCAN", "starting_structure": "a calculated one from the Open Quantum Materials Database"}, "values": {"static_permittivity": 18.0, "electronic_permittivity": 5.28, "ionic_permittivity": 12.7, "refractive_index": 2.3, "principal_refractive_indices": [2.119, 2.382, 2.382], "birefringence": 0.263, "reflectance_below_the_gap": 0.155, "electronic_polarisability_Å3_per_formula_unit": 14.9, "static_permittivity_tensor": [[19.2, 0, 0], [0, 19.2, 0], [0, 0, 15.5]], "electronic_permittivity_tensor": [[5.67, 0, 0], [0, 5.67, 0], [0, 0, 4.49]], "born_charges_e": [{"site": "La", "mean": 4.13, "tensor": [[4.19, 0, 0], [0, 4.19, 0], [0, 0, 3.99]]}, {"site": "Y", "mean": 4.0, "tensor": [[4.09, 0, 0], [0, 4.09, 0], [0, 0, 3.81]]}, {"site": "S1", "mean": -2.35, "tensor": [[-2.74, 0, 0], [0, -2.74, 0], [0, 0, -1.56]]}, {"site": "S2", "mean": -2.38, "tensor": [[-2.78, 0, 0], [0, -2.78, 0], [0, 0, -1.58]]}, {"site": "F", "mean": -1.7, "tensor": [[-1.5, 0, 0], [0, -1.27, 0], [0, 0, -2.33]]}], "infrared_active_frequencies_cm-1": [94, 179, 186, 193, 194, 243, 267, 308, 352], "permittivity_that_each_adds": [0.98, 3.62, 0.11, 3.94, 3.37, 0.4, 0.0, 0.1, 0.19], "other_optical_frequencies_cm-1": [256], "highest_polar_longitudinal_frequency_cm-1": 413}, "ground_state": {"method": "r²SCAN", "program": "dft", "energy_above_hull_meV_per_atom": 32, "magnetic_order": "none"}, "notes_on_the_results": {"notes": ["The k-mesh may be coarse for the vibrations. It wasn't refined further, since a small error in their forces would change the static permittivity by under 4%.", "Of the 12.7 that the ions add to the mean permittivity, 3.94 comes from the vibration at 193 cm⁻¹ (kinetic energy 80% S), 3.62 from that at 179 cm⁻¹ (83% F and 12% La) and 3.37 from that at 194 cm⁻¹ (47% S, 22% F and 22% La). The lowest vibration that adds 0.1 or more is at 94 cm⁻¹ (60% Y and 34% La), and adds 0.98. The polar vibrations' mean frequency, weighted by what each adds and taken over inverse squares, is 172 cm⁻¹.", "The lowest optical vibration's kinetic energy is 60% Y and 34% La, and the highest one's 65% F and 35% S."]}, "run_times": {"this_property": ["r²SCAN DFPT Γ-point phonons, permittivity and Born charges with their ground state (6 atoms, 128 k-points, further k-points of its own for the field's response): 78 s on 4 vCPUs (Intel Xeon)."]}}